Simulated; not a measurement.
{"material": "amorphous Ti₀.₆Tb₀.₄O₁.₈ on 4H-SiC", "family": "amorphous insulators on GaN and silicon carbide", "design": {"channel": "4H-SiC", "host": "Ti", "guest": "Tb", "share": 0.4, "nitrogen": 0}, "what": "one cell of amorphous Ti₀.₆Tb₀.₄O₁.₈", "formula": "Tb14Ti21O63", "method": "Quenched from the melt with the learned potential PET-MAD, which also gave the vibrations, and relaxed with its cell in r²SCAN (our DFT code). The gap with vibrations is from one snapshot, so its difference from the gap at rest is noisy. A gap is at Γ. It passes over one filled level for every 20 anions, and up to as many empty ones that are spread over fewer than ten atoms. The optical permittivity is from r²SCAN in VASP.", "check_against_measurements": {"summary": "Barriers for holes were compared with 18 photoemission values from three groups, mostly of simple oxides on GaN. A change of insulator within one group's values was 0.63 eV off, against 1.03 eV for predicting no change, but among the metal oxides alone it was hardly better than predicting no change. Barriers for electrons failed the same check (1.6 eV off, no better than no change), and oxynitrides, the interface's own dipole and the other properties are unchecked.", "properties": {"barrier for holes": {"bar": "missed, with an error in a change of 0.63 eV, where 0.5 was allowed and predicting no change gives 1.03", "least_change_taken_as_resolved": "0.65 eV"}}, "failed": {"barrier for electrons": "an error in a change of 1.63 eV, against a bar of 0.50 and 1.60 for predicting no change"}}, "caveats": ["The learned potential treated Tb as Y. DFT has Tb with its 4f shell in the core, so the edges leave out any 4f levels.", "The hybrid's gaps of these glasses can miss those of real films by about 2 eV either way. Silica's is 9.9 eV against a measured 8.9 (Afanas'ev and Stesmans, 2000), and MgO's barriers on GaN are 2.3 eV for holes and 0.1 for electrons, against a measured 1.2 and 2.8 (Supardan and colleagues, 2019)."], "caution": "Some of these results are doubtful; see the notes after them.", "quench_ps": 14.1, "partly_crystallised": false, "density_g_cm3": 5.267, "optical_permittivity_zz": 4.245, "gap_ev": {"r2scan": 3.554, "hse06": 4.774, "dielectric_dependent_pbe0": 5.4, "dielectric_dependent_pbe0_with_vibrations": 5.136}, "cations": {"Tb": {"anions_around": 6.643, "median_bond_angstrom": 2.328}, "Ti": {"anions_around": 5.286, "median_bond_angstrom": 1.905}}, "largest_force_left_ev_angstrom": 0.049, "structure_from_learned_potential": {"lattice_angstrom": [[10.977, 0.0, 0.0], [0.0, 10.977, 0.0], [0.0, 0.0, 10.977]], "sites_fractional": [["O", 0.5302, 0.8136, 0.3502], ["Tb", 0.4015, 0.9571, 0.2819], ["Ti", 0.6128, 0.0427, 0.0882], ["Tb", 0.1935, 0.5331, 0.0944], ["O", 0.0636, 0.8276, 0.9727], ["O", 0.522, 0.058, 0.9507], ["O", 0.0959, 0.9587, 0.5774], ["Tb", 0.2205, 0.2204, 0.1586], ["Tb", 0.4385, 0.6167, 0.8854], ["Ti", 0.6045, 0.7815, 0.4922], ["O", 0.347, 0.3037, 0.3095], ["O", 0.6496, 0.3705, 0.4783], ["Ti", 0.6115, 0.8576, 0.7938], ["Ti", 0.3299, 0.8185, 0.655], ["O", 0.2015, 0.8519, 0.785], ["O", 0.5895, 0.0115, 0.7329], ["O", 0.9985, 0.7565, 0.4391], ["O", 0.7563, 0.1452, 0.7932], ["Ti", 0.2121, 0.0487, 0.4948], ["O", 0.1674, 0.4242, 0.5279], ["Ti", 0.6603, 0.4134, 0.8382], ["Tb", 0.917, 0.8744, 0.5763], ["O", 0.8132, 0.2351, 0.2769], ["O", 0.8172, 0.458, 0.8292], ["O", 0.9605, 0.1714, 0.9577], ["Ti", 0.9557, 0.1792, 0.3831], ["O", 0.4041, 0.4411, 0.5537], ["O", 0.9447, 0.2819, 0.7076], ["O", 0.4482, 0.789, 0.7787], ["Ti", 0.1197, 0.7012, 0.8332], ["O", 0.3711, 0.4397, 0.7984], ["O", 0.1697, 0.1698, 0.6738], ["Ti", 0.9713, 0.7239, 0.0593], ["O", 0.1569, 0.3459, 0.0031], ["O", 0.6049, 0.1295, 0.5236], ["O", 0.761, 0.8122, 0.4498], ["Tb", 0.4657, 0.6467, 0.2612], ["O", 0.2133, 0.9497, 0.3666], ["O", 0.6127, 0.2803, 0.9466], ["O", 0.6125, 0.5487, 0.7292], ["O", 0.9336, 0.309, 0.4822], ["Ti", 0.2405, 0.4171, 0.3704], ["O", 0.5446, 0.104, 0.2249], ["O", 0.4919, 0.8849, 0.5728], ["O", 0.0503, 0.5837, 0.9444], ["Tb", 0.2565, 0.8946, 0.0057], ["O", 0.2064, 0.0671, 0.8923], ["O", 0.7572, 0.908, 0.8903], ["Tb", 0.2796, 0.2575, 0.8527], ["O", 0.4351, 0.1759, 0.7345], ["O", 0.307, 0.9896, 0.6429], ["Ti", 0.8973, 0.1906, 0.1122], ["O", 0.2646, 0.6877, 0.9596], ["O", 0.8646, 0.358, 0.0835], ["O", 0.1216, 0.1854, 0.4435], ["O", 0.0542, 0.6647, 0.192], ["O", 0.5921, 0.8852, 0.1164], ["O", 0.8805, 0.0734, 0.481], ["Tb", 0.9874, 0.3708, 0.8922], ["O", 0.7786, 0.078, 0.0632], ["O", 0.3841, 0.2761, 0.0341], ["O", 0.8305, 0.659, 0.9917], ["O", 0.6589, 0.6537, 0.1844], ["O", 0.9797, 0.7207, 0.7376], ["Ti", 0.7035, 0.757, 0.071], ["Ti", 0.5653, 0.4712, 0.5781], ["Ti", 0.4771, 0.0565, 0.6004], ["Ti", 0.5747, 0.1604, 0.825], ["O", 0.1369, 0.3949, 0.2493], ["Tb", 0.1779, 0.7493, 0.3567], ["Ti", 0.7699, 0.39, 0.224], ["O", 0.6171, 0.7305, 0.9189], ["Tb", 0.8561, 0.6956, 0.3206], ["O", 0.5749, 0.6157, 0.482], ["Tb", 0.7981, 0.6554, 0.8005], ["O", 0.5954, 0.3748, 0.2101], ["Tb", 0.527, 0.2404, 0.3703], ["O", 0.4009, 0.5205, 0.0976], ["O", 0.582, 0.497, 0.9632], ["Ti", 0.0712, 0.2936, 0.605], ["O", 0.0228, 0.1488, 0.2125], ["O", 0.9676, 0.9948, 0.7699], ["O", 0.3271, 0.7849, 0.2003], ["O", 0.2916, 0.0358, 0.1365], ["O", 0.2438, 0.6357, 0.7202], ["O", 0.8335, 0.5005, 0.3124], ["Ti", 0.8514, 0.0479, 0.8805], ["O", 0.1463, 0.3896, 0.7479], ["O", 0.7051, 0.7897, 0.6763], ["O", 0.8543, 0.8109, 0.1524], ["Ti", 0.5022, 0.3839, 0.0662], ["Ti", 0.1378, 0.0135, 0.7495], ["Tb", 0.7731, 0.2316, 0.5941], ["O", 0.2856, 0.5698, 0.3254], ["O", 0.2986, 0.7479, 0.5168], ["O", 0.6213, 0.3179, 0.7067], ["O", 0.3853, 0.096, 0.4515], ["Ti", 0.2721, 0.4803, 0.6696]]}, "structure_after_r2scan": {"lattice_angstrom": [[10.908, -0.087, -0.031], [-0.087, 11.258, -0.073], [-0.031, -0.073, 10.881]], "sites_fractional": [["O", 0.5284, 0.8198, 0.3436], ["Tb", 0.3969, 0.9607, 0.2877], ["Ti", 0.6148, 0.0378, 0.0938], ["Tb", 0.1925, 0.5331, 0.0985], ["O", 0.0679, 0.8242, 0.9771], ["O", 0.5239, 0.075, 0.9641], ["O", 0.0933, 0.9587, 0.582], ["Tb", 0.2228, 0.2227, 0.1582], ["Tb", 0.4335, 0.6148, 0.8819], ["Ti", 0.6034, 0.7903, 0.484], ["O", 0.3478, 0.3072, 0.3116], ["O", 0.6469, 0.3721, 0.4814], ["Ti", 0.615, 0.8543, 0.7909], ["Ti", 0.332, 0.823, 0.6557], ["O", 0.2044, 0.8497, 0.7853], ["O", 0.5786, 0.007, 0.7453], ["O", 0.992, 0.7555, 0.4421], ["O", 0.7585, 0.1339, 0.7925], ["Ti", 0.2097, 0.0482, 0.4991], ["O", 0.1682, 0.417, 0.5268], ["Ti", 0.659, 0.4118, 0.8337], ["Tb", 0.9121, 0.8755, 0.5772], ["O", 0.8111, 0.235, 0.2807], ["O", 0.8171, 0.4572, 0.8272], ["O", 0.9593, 0.1746, 0.9582], ["Ti", 0.9548, 0.176, 0.3846], ["O", 0.4013, 0.459, 0.5452], ["O", 0.9462, 0.2752, 0.7112], ["O", 0.4496, 0.7846, 0.7747], ["Ti", 0.1222, 0.7, 0.8353], ["O", 0.374, 0.4358, 0.7928], ["O", 0.1687, 0.1654, 0.6793], ["Ti", 0.9718, 0.7217, 0.0586], ["O", 0.1595, 0.3486, 0.0039], ["O", 0.6051, 0.1274, 0.5273], ["O", 0.7577, 0.824, 0.4398], ["Tb", 0.4622, 0.6546, 0.2518], ["O", 0.2094, 0.9461, 0.3729], ["O", 0.6182, 0.2878, 0.949], ["O", 0.618, 0.5418, 0.7122], ["O", 0.9356, 0.3045, 0.484], ["Ti", 0.2441, 0.4218, 0.3704], ["O", 0.5492, 0.0969, 0.2337], ["O", 0.4922, 0.8887, 0.5694], ["O", 0.0507, 0.5849, 0.9455], ["Tb", 0.2603, 0.8932, 0.0099], ["O", 0.2112, 0.0655, 0.8958], ["O", 0.7514, 0.9094, 0.8962], ["Tb", 0.2801, 0.2565, 0.8497], ["O", 0.4369, 0.1736, 0.7372], ["O", 0.307, 0.9893, 0.6457], ["Ti", 0.8971, 0.1928, 0.114], ["O", 0.2663, 0.6891, 0.9633], ["O", 0.8664, 0.3563, 0.0869], ["O", 0.1197, 0.1799, 0.4485], ["O", 0.047, 0.6623, 0.1955], ["O", 0.5855, 0.8818, 0.1052], ["O", 0.8794, 0.0732, 0.4835], ["Tb", 0.9868, 0.3697, 0.8935], ["O", 0.782, 0.076, 0.0673], ["O", 0.3863, 0.2803, 0.0342], ["O", 0.8293, 0.6617, 0.9865], ["O", 0.6581, 0.6618, 0.1782], ["O", 0.9824, 0.7197, 0.7388], ["Ti", 0.7044, 0.7615, 0.0638], ["Ti", 0.5654, 0.4903, 0.5573], ["Ti", 0.477, 0.0569, 0.6055], ["Ti", 0.5808, 0.1625, 0.8286], ["O", 0.1373, 0.3929, 0.2517], ["Tb", 0.1736, 0.7487, 0.3584], ["Ti", 0.7718, 0.3862, 0.2276], ["O", 0.6211, 0.7252, 0.9073], ["Tb", 0.8494, 0.6952, 0.3155], ["O", 0.5796, 0.6244, 0.4598], ["Tb", 0.7982, 0.6497, 0.7927], ["O", 0.5977, 0.3736, 0.2088], ["Tb", 0.5267, 0.2384, 0.3718], ["O", 0.4018, 0.523, 0.0926], ["O", 0.579, 0.4985, 0.9546], ["Ti", 0.0736, 0.287, 0.6071], ["O", 0.0227, 0.1518, 0.2142], ["O", 0.9699, 0.9896, 0.78], ["O", 0.3203, 0.7902, 0.1997], ["O", 0.2905, 0.0387, 0.1417], ["O", 0.243, 0.6272, 0.7269], ["O", 0.8303, 0.5022, 0.3135], ["Ti", 0.8525, 0.0453, 0.8861], ["O", 0.1471, 0.3846, 0.747], ["O", 0.7106, 0.7921, 0.6711], ["O", 0.855, 0.8117, 0.149], ["Ti", 0.5059, 0.3872, 0.0628], ["Ti", 0.1402, 0.0094, 0.7541], ["Tb", 0.7746, 0.2297, 0.5958], ["O", 0.2813, 0.5726, 0.3166], ["O", 0.296, 0.745, 0.5207], ["O", 0.6269, 0.3011, 0.7165], ["O", 0.3818, 0.0993, 0.4561], ["Ti", 0.2713, 0.4784, 0.6683]]}, "notes_on_the_results": {"known_limit": "Against 12 measured cases on GaN and SiC, ten of this method's conduction edges were within about 0.8 eV, as often high as low. MgO's was about 3 eV too low, and that of an oxide of Al and Ti 1.5 eV too high. So a change in the barrier for electrons between insulators was no better than predicting none. Where our DFT code holds a lanthanide's 4f shell in the core, it uses pslibrary's PAW files with an added f projector. That projector was set by agreement with VASP, so a repeat in VASP isn't wholly independent. "}, "run_times": ["r²SCAN and HSE06 on the channel's crystal in our DFT code (8 atoms): 8 s on 16 vCPUs (Intel Xeon).", "melt, quench and vibrations of the glass with PET-MAD, 6 runs (98 atoms): 2,085 to 2,365 s each on 4 vCPUs (AMD EPYC).", "r²SCAN relaxation of the glass in our DFT code, 6 runs (98 atoms): 110 to 521 s each on 16 vCPUs (AMD EPYC, Intel Xeon).", "levels of the glass in our DFT code, once with HSE06 and twice with dielectric-dependent PBE0, 6 runs (98 atoms): 219 to 518 s each on 16 vCPUs (AMD EPYC, Intel Xeon).", "melt and quench of the insulator on the channel with PET-MAD, 10 runs (278 atoms): 1,041 to 1,723 s each on 16 vCPUs (AMD EPYC, Intel Xeon).", "r²SCAN relaxation of the stack in our DFT code, 10 runs (374 atoms): 182 to 368 s each on 16 vCPUs (AMD EPYC, Intel Xeon)."]}